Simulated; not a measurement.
{"formula": "Ba2Si3O8", "space_group": "P2_1", "property": "lattice thermal conductivity", "of": {"temperature_K": 300}, "method": {"name": "the phonons' Boltzmann equation with three-phonon, four-phonon and isotope scattering, and wave-like tunnelling between branches, on forces from r²SCAN", "program": "The DFT code, phono3py 4.13 and FourPhonon 1.3, with our own scripts for the force constants", "known_error": "In our test of r²SCAN near 300 K on 44 crystals that are bonded in three dimensions, it lay typically 13% above single crystals' measured values and 50% above polycrystals', and one in ten was off by a factor of 2."}, "notes": ["The crystal is taken as perfectly ordered, and any mixing of its elements on one kind of site, as in a solid solution, would usually lower the conductivity, and greatly if their masses differ widely.", "The conductivity is a mean over directions, for the perfect lattice as it is at 0 K, whether or not that survives to this temperature.", "The force constants were fitted to the forces in 142 randomly displaced supercells, with Born charges found by perturbation theory with r²SCAN.", "The strongest bonds set the cubic forces' share, which says little of a loosely held atom.", "The carriers' medians are weighted by the heat that each mode carries, and that of the free path needn't be the product of the other two. These medians follow whichever modes still carry the heat, so more scattering can raise them.", "Branches are counted from the lowest at each wavevector.", "The phonons' mesh has 81 wavevectors, and a listed mode's share of the heat is that of all its equivalent wavevectors together. The modes nearest Γ also stand for the longer waves that the mesh misses, so their shares, and those of the lowest frequencies, depend on the mesh.", "Tunnelling between branches is in the conductivity, and is left out of the shares of the heat and of the medians.", "The grains' walls are taken to scatter every phonon. The values by axis within one grain have the bulk crystal's tunnelling.", "An element's sites are numbered in the order in which the structure lists them.", "Wavevectors q are in the reciprocal axes of the conventional cell.", "The remaining notes are on the crystal's structure and ground state.", "The gap in r²SCAN is typically 20 to 30% too narrow, by our tests."], "structure": {"cell": {"a": 12.47, "b": 4.693, "c": 13.992, "beta": 93.49}, "sites": [["Ba", "2a", 0.0819, 0, 0.1107], ["Ba", "2a", 0.083, 0.9547, 0.6112], ["Ba", "2a", 0.356, 0.4678, 0.5308], ["Ba", "2a", 0.3568, 0.4554, 0.0329], ["Si", "2a", 0.1498, 0.0221, 0.3886], ["Si", "2a", 0.1506, 0.9311, 0.8884], ["Si", "2a", 0.2236, 0.4323, 0.7752], ["Si", "2a", 0.224, 0.5289, 0.2758], ["Si", "2a", 0.4715, 0.5256, 0.812], ["Si", "2a", 0.475, 0.5268, 0.3123], ["O", "2a", 0.0293, 0.9531, 0.4153], ["O", "2a", 0.0309, 0.0097, 0.9152], ["O", "2a", 0.1409, 0.6031, 0.8424], ["O", "2a", 0.1469, 0.356, 0.3475], ["O", "2a", 0.184, 0.8576, 0.2898], ["O", "2a", 0.1898, 0.1003, 0.7923], ["O", "2a", 0.213, 0.4494, 0.1659], ["O", "2a", 0.2135, 0.499, 0.6644], ["O", "2a", 0.2352, 0.9539, 0.9787], ["O", "2a", 0.2347, 0.9815, 0.4778], ["O", "2a", 0.3428, 0.49, 0.8272], ["O", "2a", 0.3457, 0.4971, 0.3253], ["O", "2a", 0.4649, 0.9468, 0.5886], ["O", "2a", 0.4657, 0.9443, 0.0901], ["O", "2a", 0.4962, 0.8587, 0.7855], ["O", "2a", 0.4986, 0.3592, 0.7136]], "relaxed_in": "r²SCAN", "starting_structure": "a calculated one from the Materials Project"}, "values": {"conductivity_W_per_m_K": 1.6, "conductivity_by_axis_W_per_m_K": {"a": 1.2, "b": 2.1, "c": 1.4}, "principal_conductivities_W_per_m_K": [1.1, 1.4, 2.1], "isotopically_pure_conductivity_W_per_m_K": 1.6, "conductivity_in_100_nm_grains_W_per_m_K": 1.3, "conductivity_by_axis_within_one_100_nm_grain_W_per_m_K": {"a": 1.0, "b": 1.9, "c": 1.1}, "frequency_below_which_heat_is_carried_in_100_nm_grains_cm-1": {"50%": 54, "90%": 510}, "percent_of_heat_by_the_lowest_three_branches_in_100_nm_grains": 48, "lattice_thermal_diffusivity_mm2_per_s": 0.87, "isochoric_heat_capacity_MJ_per_m3_K": 1.8, "heat_carriers": {"median_free_path_nm": 15, "median_speed_km_per_s": 2.4, "median_lifetime_ps": 5.4, "percent_of_heat_capacity_that_carries_half_the_heat": 0.63}, "frequency_below_which_heat_is_carried_cm-1": {"50%": 43, "90%": 495}, "percent_of_heat_by_frequency_cm-1": {"0 to 100": 72, "100 to 200": 5, "200 to 300": 3, "300 to 400": 3, "400 to 500": 6, "500 to 600": 5, "over 600": 5}, "percent_of_heat_by_branch": {"1": 21, "2": 24, "3": 12, "4": 3, "5": 4, "6": 1, "7 to 156": 35}, "modes_that_carry_the_most_heat": [{"branch": 3, "at": "q = (0, 0, 1/3)", "equivalent_wavevectors": 2, "frequency_cm-1": 42, "speed_km_per_s": 4.8, "lifetime_ps": 15, "percent_of_heat": 7.1}, {"branch": 2, "at": "q = (0, 1/9, 0)", "equivalent_wavevectors": 2, "frequency_cm-1": 24, "speed_km_per_s": 3.0, "lifetime_ps": 30, "percent_of_heat": 5.3}, {"branch": 2, "at": "q = (0, 0, 1/3)", "equivalent_wavevectors": 2, "frequency_cm-1": 24, "speed_km_per_s": 3.0, "lifetime_ps": 22, "percent_of_heat": 4.1}, {"branch": 2, "at": "q = (1/3, 1/9, 0)", "equivalent_wavevectors": 4, "frequency_cm-1": 35, "speed_km_per_s": 2.7, "lifetime_ps": 12, "percent_of_heat": 3.4}, {"branch": 1, "at": "q = (0, 1/9, 1/3)", "equivalent_wavevectors": 4, "frequency_cm-1": 32, "speed_km_per_s": 2.7, "lifetime_ps": 12, "percent_of_heat": 3.0}, {"branch": 1, "at": "q = (0, 0, 1/3)", "equivalent_wavevectors": 2, "frequency_cm-1": 23, "speed_km_per_s": 2.8, "lifetime_ps": 18, "percent_of_heat": 2.9}, {"branch": 1, "at": "q = (1/3, 1/9, 0)", "equivalent_wavevectors": 4, "frequency_cm-1": 31, "speed_km_per_s": 2.4, "lifetime_ps": 13, "percent_of_heat": 2.7}, {"branch": 1, "at": "q = (1/3, 0, −1/3)", "equivalent_wavevectors": 2, "frequency_cm-1": 30, "speed_km_per_s": 2.7, "lifetime_ps": 16, "percent_of_heat": 2.3}], "heat_capacity_weighted_anharmonic_linewidth_percent_of_frequency": 3.0, "cubic_forces_at_classical_thermal_displacements_percent_of_harmonic": 14, "four_phonon_percent_of_heat_carrying_phonons_scattering": 14, "tunnelling_percent_of_conductivity": 28}, "ground_state": {"method": "r²SCAN", "program": "dft", "energy_above_hull_meV_per_atom": 0, "magnetic_order": "none"}, "notes_on_the_results": {"notes": ["The direction of the lowest principal value lies 17° from the normal to b and c.", "The conductivity would be 13% higher without four-phonon scattering, and unchanged in the relaxation-time approximation.", "Our own correction for the longest sound waves, which phono3py's mesh samples poorly, gives 14% of the conductivity.", "Tunnelling isn't calculated again for the mean values without four-phonon scattering, with one isotope of each element and in grains, but is held at 0.44 W/(m K).", "By the fitted force constants, the lowest optical mode at Γ is 52 cm⁻¹, moving the atoms mostly along b, with 68% of its kinetic energy on Ba (26% on Ba4 and 17% on Ba3) and 24% on O; and the lowest mode of the waves that double the cell, at q = (0, 0, 1/2), is 33 cm⁻¹, moving the atoms mostly along b, with 59% of its kinetic energy on Ba (24% on Ba3 and 21% on Ba2), 24% on O and 16% on Si. Under 40 cm⁻¹ the fit can be off by tens of cm⁻¹, and can hide a weak instability.", "A separate calculation of its harmonic spectrum, by frozen waves, found no imaginary mode at its own wavevectors."]}, "run_times": {"this_property": ["Drawing of randomly displaced supercells: 15 s on 4 vCPUs (AMD EPYC).", "r²SCAN single point, 22 runs: from 3 s (260 atoms, 1 k-point) to 4 s (260 atoms, 3 k-points) on one H100 GPU, summing to 68 s.", "r²SCAN single point, 76 runs: from 7 s (156 atoms, 1 k-point) to 3.1 min (156 atoms, 2×2×2 k-mesh) on 16 vCPUs, summing to 33 min.", "r²SCAN single point, 48 runs: from 19 s (156 atoms, 1 k-point) to 4.6 min (156 atoms, 3 k-points) on 4 vCPUs, summing to 57 min.", "r²SCAN DFPT permittivity and Born charges with their ground state (52 atoms, 12 k-points, further k-points of its own for the field's response): 54 s on 16 vCPUs (AMD EPYC).", "phono3py and FourPhonon, phonon Boltzmann transport with three-phonon scattering and randomly sampled four-phonon processes, after a fit of force constants to given forces (52 atoms, 81 three-phonon q-points): 1.9 h on 16 vCPUs (AMD EPYC).", "Together these used 43 vCPU-hours and 68 s of an H100."]}}